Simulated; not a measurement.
{"formula": "Y2Cr2Ge2C", "space_group": "C2/m", "property": "magnetic ordering temperature, exchange couplings and magnons", "method": {"name": "r²SCAN linear response, with a classical Monte Carlo", "program": "The DFT code and UppASD 6.0.2"}, "notes": ["The spins are turned slightly, with all the electrons free to relax, and the energy is mapped on E = −Σ J e·e over pairs of unit vectors, so a positive J favours parallel spins.", "The Curie–Weiss temperature is much rougher than an ordering temperature, and can have the wrong sign where couplings compete.", "A coupling's neighbours are the number of such pairs that an atom of its first site has, on average.", "The remaining notes are on the crystal's structure and ground state.", "r²SCAN can give a metal moments that are too large, or that the real one lacks, and can choose the wrong order."], "caution": "Some of these results are doubtful; see the notes after them.", "structure": {"cell": {"a": 10.798, "b": 3.941, "c": 7.026, "beta": 125.62}, "sites": [["Y", "4i", 0.4347, 0, 0.7101], ["Cr", "4i", 0.2009, 0, 0.0771], ["Ge", "4i", 0.1446, 0, 0.6732], ["C", "2a", 0, 0, 0]], "relaxed_in": "r²SCAN", "starting_structure": "a calculated one from the Alexandria database"}, "values": {"neel_temperature_K": 886, "mean_field_temperature_K": 1740, "curie_weiss_temperature_K": -22, "model_keeps_the_order": true, "magnon_bandwidth_meV": 616, "fastest_magnon_speed_km_per_s": 100, "slowest_magnon_speed_km_per_s": 53, "mean_spins_with_what_they_induce_μB": {"Cr": 2.32}, "chief_couplings": [{"pair": "Cr–Cr", "distance_Å": 2.74, "neighbours": 2, "spins": "opposed", "J_meV": -125.3}, {"pair": "Cr–Cr", "distance_Å": 3.81, "neighbours": 1, "spins": "parallel", "J_meV": 206.0}, {"pair": "Cr–Cr", "distance_Å": 3.94, "neighbours": 2, "spins": "parallel", "J_meV": 12.3}, {"pair": "Cr–Cr", "distance_Å": 5.48, "neighbours": 2, "spins": "parallel", "J_meV": -13.6}, {"pair": "Cr–Cr", "distance_Å": 5.75, "neighbours": 4, "spins": "opposed", "J_meV": 10.1}, {"pair": "Cr–Cr", "distance_Å": 5.75, "neighbours": 2, "spins": "parallel", "J_meV": -6.7}, {"pair": "Cr–Cr", "distance_Å": 6.18, "neighbours": 4, "spins": "parallel", "J_meV": 7.6}, {"pair": "Cr–Cr", "distance_Å": 6.92, "neighbours": 2, "spins": "opposed", "J_meV": -11.1}]}, "ground_state": {"method": "r²SCAN", "program": "dft", "energy_above_hull_meV_per_atom": 0, "magnetic_order": "antiferromagnetic"}, "notes_on_the_results": {"notes": ["In this calculation it is a metal. The moment on C (0.20 μB) counts as induced, and not as a spin. Induced moments are by Hirshfeld's partitioning.", "All of one atom's couplings add up to: Cr +450 meV. In such a sum each counts as positive where it favours this order. The model fades them out between 12 and 24 Å, and each sum is of the faded ones, though the chief couplings are given whole. In the model, parallel spins lie 228 meV per spin above this order, with the structure held.", "In the model this order is stable against every small turn, so no spiral, canting or other order lies lower.", "The magnons are from linear spin-wave theory without anisotropy. The higher magnons would be broadened by the electrons' spin flips.", "The response is on a k-mesh of 400 points, with a smearing of 0.1 eV.", "A metal's distant couplings converge slowly. In our test on 142 metals of up to 16 atoms, by the force theorem, a k-mesh 1.5 times as fine, with the couplings faded out by 36 Å, changed the mean-field temperature by a median 1%. It changed those stiffnesses and magnon speeds that we would give as values by a median 3%, and one in ten by over 14%, and it reversed the order's stability against small turns in 9 of the metals."]}, "run_times": {"this_property": ["r²SCAN single point (14 atoms, 80 k-points, spin-polarised, light settings): 14 s on 4 vCPUs (AMD EPYC).", "r²SCAN single point with exchange couplings (14 atoms, 400 k-points, spin-polarised): 12 min on 16 vCPUs (Intel Xeon).", "UppASD, classical Heisenberg Monte Carlo temperature scan with the model's ground state and spin waves (4 spins and 1,890 couplings per cell, supercells of some thousands of spins): 7.1 min on 2 vCPUs (AMD EPYC).", "Together these used 3.6 vCPU-hours."]}}